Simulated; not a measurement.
{"formula": "MgAu(SeO3)2", "space_group": "C2/m", "property": "electric field gradients and quadrupole couplings", "method": {"name": "r²SCAN", "program": "dft", "known_error": "These runs use the DFT code's usual PAW data, as the ground state did."}, "notes": ["The gradients are for atoms at rest. Vzz is the tensor's principal value of largest size. A coupling is the size of eQVzz/h, for the isotope's tabulated quadrupole moment Q (Stone, IAEA, INDC(NDS)-0833, 2021). A site's number counts its element's sites in the structure's order.", "Spin–orbit coupling is left out, which can move the gradients at and beside Au. In our tests it moved some heavy elements' by next to nothing, and Bi's in Bi₂Se₃ by over half.", "The gradients are those of the magnetic state, whose order, uneven filling of the orbitals or slight distortion can give a site a gradient or an asymmetry that the structure's symmetry forbids. Where it makes a site's atoms differ, the largest is given. An NQR line leaves out the hyperfine field of that order, which would split it.", "The remaining notes are on the crystal's structure and ground state.", "r²SCAN can choose the wrong magnetic order, or give one to a crystal that really has none."], "caution": "Some of these results are doubtful; see the notes after them.", "structure": {"cell": {"a": 8.398, "b": 5.426, "c": 6.55, "beta": 95.06}, "sites": [["Mg", "2a", 0, 0, 0], ["Au", "2c", 0, 0, 0.5], ["Se", "4i", 0.3512, 0, 0.2734], ["O", "4i", 0.2414, 0, 0.0545], ["O", "8j", 0.0164, 0.2557, 0.7536]], "relaxed_in": "r²SCAN", "starting_structure": "a calculated one from the Open Quantum Materials Database"}, "values": {"sites": {"Mg": {"Vzz_1e21_V_per_m2": -1.61, "asymmetry": 0.3, "isotope": "25Mg", "quadrupole_coupling_size_MHz": 7.73, "highest_NQR_line_MHz": 2.28}, "Au": {"Vzz_1e21_V_per_m2": 22.5, "asymmetry": 0.25, "Vzz_axis": "at 84° to its shortest bond (to O)", "isotope": "197Au", "quadrupole_coupling_size_MHz": 298, "highest_NQR_line_MHz": 150}, "Se": {"Vzz_1e21_V_per_m2": -35.3, "asymmetry": 0.21}, "O1": {"Vzz_1e21_V_per_m2": 14.3, "asymmetry": 0.07, "isotope": "17O", "quadrupole_coupling_size_MHz": 8.86, "highest_NQR_line_MHz": 2.65}, "O2": {"Vzz_1e21_V_per_m2": 12.6, "asymmetry": 0.85, "isotope": "17O", "quadrupole_coupling_size_MHz": 7.82, "highest_NQR_line_MHz": 2.12}}}, "ground_state": {"method": "r²SCAN", "program": "dft", "energy_above_hull_meV_per_atom": 103, "magnetic_order": "antiferromagnetic"}, "notes_on_the_results": {"notes": ["By Löwdin's projections in the DFT code, Au's d orbitals hold 9.34 electrons, and dxy + dx²−y² − (dxz + dyz)/2 − dz² is −0.40, with z along the axis of Vzz. These counts move charge from anions to cations, so they compare only between sites with like neighbours, and to about 0.03 electron. A positive imbalance makes Vzz more positive, but uneven p orbitals, which aren't counted, often outweigh it.", "The gradient at Au is less sure than the known error says. Those of linear gold(I) were 11 to 38% too small, and those of square-planar gold(III) up to 1.9 mm/s off, most of all where the measured one is near zero.", "Where the asymmetry is near 1, Vzz's sign and axis say little.", "The remaining notes are on the crystal's structure and ground state.", "Without a U, the gap in r²SCAN of a compound with moments on an open d shell can be several times too narrow."]}, "run_times": {"this_property": ["r²SCAN single point with electric field gradients (20 atoms, 140 k-points, spin-polarised): 3.6 min on 16 vCPUs (Intel Xeon).", "r²SCAN single point (20 atoms, 140 k-points, spin-polarised): 34 s on 16 vCPUs (AMD EPYC).", "Together these used 67 vCPU-minutes."]}}